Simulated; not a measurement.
{"formula": "SnIr3Te5", "space_group": "P2/m", "property": "Mössbauer parameters", "of": {"nucleus": "193Ir"}, "method": {"name": "r²SCAN", "program": "dft", "known_error": "These runs use's own PAW data, which differ from the ground state's."}, "notes": ["Spin–orbit coupling is left out, which can move the gradients at and beside Sn, Ir and Te. In our tests it moved some heavy elements' by next to nothing, and Bi's in Bi₂Se₃ by over half.", "Where the asymmetry is near 1, the signs and Vzz's axis say little."], "caution": "Some of these results are doubtful; see the notes after them.", "structure": {"cell": {"a": 6.453, "b": 4.08, "c": 16.243, "beta": 91.05}, "sites": [["Sn", "2m", 0.3557, 0, 0.2567], ["Ir", "1a", 0, 0, 0], ["Ir", "1h", 0.5, 0.5, 0.5], ["Ir", "2m", 0.0071, 0, 0.663], ["Ir", "2n", 0.4981, 0.5, 0.1655], ["Te", "2m", 0.367, 0, 0.9266], ["Te", "2m", 0.3813, 0, 0.5953], ["Te", "2n", 0.1307, 0.5, 0.0947], ["Te", "2n", 0.1318, 0.5, 0.4257], ["Te", "2n", 0.1409, 0.5, 0.7564]], "relaxed_in": "r²SCAN", "starting_structure": "a calculated one from the Alexandria database"}, "values": {"sites": {"Ir1": {"isomer_shift_mm_per_s": -0.96, "quadrupole_splitting_mm_per_s": -1.98, "Vzz_1e21_V_per_m2": -12.0, "asymmetry": 0.63, "Vzz_axis": "along b"}, "Ir2": {"isomer_shift_mm_per_s": -0.81, "quadrupole_splitting_mm_per_s": -1.16, "Vzz_1e21_V_per_m2": -7.13, "asymmetry": 0.58, "Vzz_axis": "along b"}, "Ir3": {"isomer_shift_mm_per_s": -0.82, "quadrupole_splitting_mm_per_s": 0.79, "Vzz_1e21_V_per_m2": 5.08, "asymmetry": 0.14, "Vzz_axis": "at 51° to its shortest bond (to Te)"}, "Ir4": {"isomer_shift_mm_per_s": -0.54, "quadrupole_splitting_mm_per_s": 1.96, "Vzz_1e21_V_per_m2": 11.1, "asymmetry": 0.95, "Vzz_axis": "towards a neighbouring Te"}}, "mean_isomer_shift_mm_per_s": -0.75}, "ground_state": {"method": "r²SCAN", "program": "dft", "energy_above_hull_meV_per_atom": 12, "magnetic_order": "none"}, "notes_on_the_results": {"notes": ["The parameters are for atoms at rest. Velocities are for the γ ray of 73 keV. The splitting has the sign of eQVzz, for the ground level's tabulated quadrupole moment Q of +751 mb (Stone, IAEA, INDC(NDS)-0833, 2021). A site's number counts its element's sites in the structure's order.", "At Ir3, a coarser mesh of k-points changes the quadrupole splitting by 0.05 mm/s.", "By Löwdin's projections in the DFT code, Ir1's d orbitals hold 8.17 electrons, and dxy + dx²−y² − (dxz + dyz)/2 − dz² is −0.06, with z along the axis of Vzz; Ir2's d orbitals hold 8.16 electrons, and dxy + dx²−y² − (dxz + dyz)/2 − dz² is +0.01, with z along the axis of Vzz; Ir4's d orbitals hold 8.19 electrons, and dxy + dx²−y² − (dxz + dyz)/2 − dz² is +0.15, with z along the axis of Vzz. These counts move charge from anions to cations, so they compare only between sites with like neighbours, and to about 0.03 electron. A positive imbalance makes Vzz more positive, but uneven p orbitals, which aren't counted, often outweigh it.", "The isomer shift is against Ir metal, from the density at the nucleus by a straight line that is fitted to the measured shifts of 7 sites. So few sites make the known error itself unsure, and five of them are complex ions, which we calculated in salts of our own choice."]}, "run_times": {"this_property": ["r²SCAN single point with electric field gradients (18 atoms, 432 k-points): 61 s on 16 vCPUs (Intel Xeon).", "r²SCAN single point with electric field gradients on a coarser k-mesh as a check (18 atoms, 216 k-points): 3.7 min on 4 vCPUs (Intel Xeon).", "r²SCAN single point (18 atoms, 216 k-points): 57 s on 16 vCPUs (Intel Xeon).", "Together these used 46 vCPU-minutes."]}}